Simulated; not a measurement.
{"formula": "ZnMnAl4Se8", "space_group": "P-4", "property": "phonon spectrum", "method": {"name": "harmonic phonons by finite displacements in r²SCAN+rVV10", "program": "The DFT code for the forces and phonopy 4.13 for the interpolation, with our own scripts for the force constants and sums", "known_error": "In our tests of r²SCAN on magnetic insulators, mostly with a U, the highest optical frequency at Γ, without any longitudinal shift, was typically 1% from the measured one and at worst 35% (17 crystals), and the entropy, which lacks the spins' part, up to 22% too low (4)."}, "notes": ["The force constants are from frozen waves at 8 distinct wavevectors, on a superlattice that is at least 11 Å across.", "Its magnetic state has less symmetry than its space group, as has any distortion that comes with it, which can split modes, and where it makes two kinds of one named point, the softer is listed.", "The LO–TO splitting is from Born charges and ε∞ found by perturbation theory with PBEsol+U, on the crystal as relaxed in PBEsol+U, with a U of 3.9 eV on Mn, so the longitudinal modes and the highest frequency are less sure than the rest.", "The optical frequencies at Γ are without the shift of the longitudinal modes.", "The sums over the modes are given whether or not the crystal survives to each temperature, and leave out anharmonicity, thermal expansion and the spins' part.", "An instability between the calculated wavevectors could be missed, as could a weak one to a uniform strain.", "The Debye temperature is that of a Debye spectrum with the same mean frequency, and can lie far from the usual one, which rests on the sound waves.", "The dispersion's lines are in the reciprocal axes of the conventional cell, and run from Γ up to the wave that doubles the primitive cell. A point with * is interpolated, which is least sure for the lowest branches, and can make a real mode imaginary. At ζ = 0 the longitudinal modes have their shift for that direction. The moments make some equivalent directions unlike. Each line is only one of those, and its indices don't say which.", "The remaining notes are on the crystal's structure and ground state.", "Without a U, the gap in r²SCAN+rVV10 of a compound with moments on an open d shell can be several times too narrow.", "r²SCAN+rVV10 can choose the wrong magnetic order, or give one to a crystal that really has none."], "values": {"has_imaginary_modes": false, "highest_frequency_cm-1": 401, "optical_frequencies_at_gamma_cm-1": [65, 65, 78, 79, 79, 85, 85, 100, 100, 100, 104, 114, 125, 125, 134, 139, 148, 184, 186, 194, 194, 206, 213, 214, 222, 222, 237, 322, 332, 332, 339, 339, 360, 370, 370, 377, 387, 395, 395], "highest_longitudinal_frequency_at_gamma_cm-1": 398, "frequencies_at_zone_boundary_cm-1": {"Z": [40, 40, 45, 45, 57, 59, 78, 78, 85, 85, 94, 96, 113, 113, 117, 117, 122, 123, 149, 150, 191, 192, 194, 194, 200, 204, 221, 222, 222, 241, 333, 333, 336, 336, 359, 359, 381, 381, 385, 385, 387, 389], "R": [51, 53, 66, 69, 74, 75, 81, 81, 93, 94, 98, 102, 104, 108, 117, 122, 133, 135, 150, 152, 165, 168, 193, 198, 202, 210, 214, 224, 232, 236, 323, 323, 335, 340, 357, 361, 362, 364, 376, 377, 398, 401], "M": [53, 53, 59, 59, 65, 68, 68, 68, 80, 80, 82, 82, 101, 106, 113, 113, 138, 138, 168, 169, 187, 187, 196, 197, 201, 201, 215, 224, 225, 237, 321, 321, 352, 354, 356, 356, 367, 367, 377, 377, 394, 395], "X": [55, 60, 64, 66, 70, 72, 76, 78, 90, 92, 101, 102, 108, 115, 118, 122, 131, 132, 148, 150, 172, 174, 188, 195, 202, 209, 214, 224, 232, 235, 323, 323, 336, 340, 357, 360, 363, 366, 376, 377, 399, 401], "A": [61, 61, 61, 64, 68, 68, 70, 71, 79, 84, 90, 90, 91, 94, 99, 99, 143, 143, 179, 181, 183, 187, 187, 190, 201, 201, 218, 224, 225, 238, 321, 321, 352, 354, 359, 359, 364, 364, 376, 378, 393, 394]}, "dispersion_cm-1": {"(ζ, 0, 0)": {"ζ = 0": [0, 0, 0, 65, 65, 78, 79, 80, 85, 86, 100, 100, 100, 104, 114, 125, 125, 134, 139, 148, 184, 186, 194, 198, 206, 213, 214, 222, 227, 237, 322, 332, 332, 339, 349, 360, 370, 377, 387, 393, 395, 398], "ζ = 1/4*": [38, 39, 55, 62, 71, 76, 78, 81, 86, 90, 97, 99, 102, 111, 119, 122, 122, 134, 142, 154, 179, 182, 189, 194, 208, 210, 212, 224, 232, 235, 321, 331, 334, 340, 352, 357, 369, 373, 378, 387, 396, 400], "ζ = 1/2": [55, 60, 64, 66, 70, 72, 76, 78, 90, 92, 101, 102, 108, 115, 118, 122, 131, 132, 148, 150, 172, 174, 188, 195, 202, 209, 214, 224, 232, 235, 323, 323, 336, 340, 357, 360, 363, 366, 376, 377, 399, 401]}, "(ζ, ζ, 0)": {"ζ = 0": [0, 0, 0, 65, 65, 78, 79, 80, 85, 86, 100, 100, 100, 104, 114, 125, 125, 134, 139, 148, 184, 186, 194, 198, 206, 213, 214, 222, 227, 237, 322, 332, 332, 339, 349, 360, 370, 377, 387, 393, 395, 398], "ζ = 1/4*": [41, 58, 61, 64, 70, 74, 77, 80, 82, 90, 92, 95, 100, 107, 111, 117, 131, 137, 146, 163, 180, 184, 185, 195, 205, 210, 214, 224, 232, 235, 320, 326, 339, 344, 354, 358, 367, 373, 378, 389, 392, 393], "ζ = 1/2": [53, 53, 59, 59, 65, 68, 68, 68, 80, 80, 82, 82, 101, 106, 113, 113, 138, 138, 168, 169, 187, 187, 196, 197, 201, 201, 215, 224, 225, 237, 321, 321, 352, 354, 356, 356, 367, 367, 377, 377, 394, 395]}, "(0, 0, ζ)": {"ζ = 0": [0, 0, 0, 65, 65, 78, 79, 79, 85, 85, 100, 100, 100, 104, 114, 125, 125, 137, 139, 148, 185, 186, 194, 194, 206, 213, 217, 222, 222, 241, 332, 332, 339, 339, 355, 360, 370, 370, 386, 389, 395, 395], "ζ = 1/4*": [22, 22, 31, 58, 58, 76, 78, 78, 85, 85, 95, 101, 105, 105, 117, 122, 122, 130, 145, 149, 188, 188, 194, 194, 203, 209, 219, 222, 222, 241, 332, 332, 338, 338, 356, 360, 374, 374, 387, 389, 391, 391], "ζ = 1/2": [40, 40, 45, 45, 57, 59, 78, 78, 85, 85, 94, 96, 113, 113, 117, 117, 122, 123, 149, 150, 191, 192, 194, 194, 200, 204, 221, 222, 222, 241, 333, 333, 336, 336, 359, 359, 381, 381, 385, 385, 387, 389]}}, "density_of_states": {"bin_width_cm-1": 25, "percent_of_modes": [0, 2, 11, 15, 10, 6, 4, 9, 9, 5, 0, 0, 3, 6, 9, 10, 0]}, "mean_frequency_cm-1": 197, "mean_frequency_by_element_cm-1": {"Zn": 141, "Mn": 167, "Al": 314, "Se": 150}, "debye_temperature_of_the_mean_frequency_K": 379, "widest_gap_cm-1": 79, "branch_groups": [{"branches": 30, "range_cm-1": [0, 241], "kinetic_energy_percent": {"Se": 73}}, {"branches": 12, "range_cm-1": [320, 401], "kinetic_energy_percent": {"Al": 82, "Se": 18}}], "zero_point_energy_meV_per_atom": 36.7, "vibrational_free_energy_meV_per_atom": {"50 K": 36, "100 K": 32, "200 K": 14, "298 K": -15, "600 K": -145, "1000 K": -375}, "vibrational_entropy_J_per_K_mol_atoms": {"50 K": 4.0, "100 K": 11.4, "200 K": 23.6, "298 K": 32.3, "600 K": 48.8, "1000 K": 61.4}, "isochoric_heat_capacity_J_per_K_mol_atoms": {"50 K": 7.4, "100 K": 14.2, "200 K": 20.5, "298 K": 22.7, "600 K": 24.3, "1000 K": 24.7}, "isochoric_specific_heat_at_298_K_J_per_g_K": 0.369, "mean_on_site_force_constant_N_per_m": {"Zn": 93, "Mn": 110, "Al": 174, "Se": 137}, "rms_displacement_along_one_axis_at_298_K_Å": {"Zn": 0.114, "Mn": 0.116, "Al": 0.102, "Se": 0.103}, "rms_displacement_along_one_axis_at_0_K_Å": {"Zn": 0.049, "Mn": 0.051, "Al": 0.052, "Se": 0.044}, "rms_displacement_by_axis_at_298_K_Å": {"Zn": {"c": 0.12, "perpendicular to c": 0.111}, "Mn": {"c": 0.124, "perpendicular to c": 0.112}, "Al": {"c": 0.1, "perpendicular to c": 0.102}, "Se": {"c": 0.104, "perpendicular to c": 0.102}}}, "structure": {"cell": {"a": 5.595, "c": 10.819}, "sites": [["Zn", "1a", 0, 0, 0], ["Mn", "1d", 0.5, 0.5, 0.5], ["Al", "1b", 0, 0, 0.5], ["Al", "1c", 0.5, 0.5, 0], ["Al", "2g", 0, 0.5, 0.2479], ["Se", "4h", 0.2334, 0.2468, 0.6348], ["Se", "4h", 0.2481, 0.7372, 0.8689]], "relaxed_in": "r²SCAN+rVV10", "starting_structure": "a calculated one, made by putting other elements into a structure from the Materials Project or the Crystallography Open Database and relaxing it with the learned potential PET-OMat"}, "ground_state": {"method": "r²SCAN+rVV10", "program": "dft", "energy_above_hull_meV_per_atom": 1, "magnetic_order": "antiferromagnetic"}, "notes_on_the_results": {"notes": ["The zone's boundary is listed only where a wave doubles the cell. The softest mode there has 70% of its kinetic energy on Se, 16% on Zn and 11% on Al, and moves the atoms mostly perpendicular to c. Zn moves furthest.", "The forces are those of its calculated antiferromagnetic order at 0 K."]}, "run_times": {"this_property": ["r²SCAN+rVV10 single point, 201 runs (spin-polarised): from 21 s (28 atoms, 32 k-points) to 2.4 min (56 atoms, 16 k-points) on 16 vCPUs (AMD EPYC), summing to 3.1 h.", "PBEsol+U single point (28 atoms, 16 k-points, spin-polarised): 31 s on 4 vCPUs (AMD EPYC).", "PBEsol+U single point (28 atoms, 64 k-points, spin-polarised): 43 s on 16 vCPUs (AMD EPYC).", "PBEsol+U relaxation (28 atoms, 16 k-points, spin-polarised, 5 steps): 21 s on 16 vCPUs (AMD EPYC).", "PBEsol+U single point with band energies, 4 runs (28 atoms, 64 k-points, spin-polarised): from 35 s (bands at 7 k-points) to 78 s (bands at 50 k-points) on 16 vCPUs (AMD EPYC), summing to 4.0 min.", "PBEsol+U DFPT permittivity and Born charges with their ground state (28 atoms, 24 k-points, further k-points of its own for the field's response, spin-polarised): 4.0 min on 16 vCPUs (AMD EPYC).", "phonopy, phonon spectrum and thermal properties from given force constants (14 atoms): 5 s on 4 vCPUs (AMD EPYC).", "phonopy, phonon density of states from given force constants (14 atoms): 3 s on 4 vCPUs (AMD EPYC).", "phonopy, phonon dispersion from given force constants (14 atoms): 2 s on 4 vCPUs (AMD EPYC).", "Together these used 52 vCPU-hours."]}}